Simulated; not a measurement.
{"property": "capture of carriers at a defect's level", "host": "crystalline InGaZnO₄, with Ga and Zn ordered in rows", "formula": "InGaZnO4", "space_group": "P2/m", "defect": "Rh on a site of Ga", "symbol": "Rh_Ga", "level": "(0/-1)", "series": ["Capture at the levels of Rh_Ga in crystalline InGaZnO₄, with Ga and Zn ordered in rows", "Capture at the (0/-1) level of Rh_Ga in crystalline InGaZnO₄, with Ga and Zn ordered in rows, alone and with a neighbouring defect", "Capture at the (0/-1) level of defects on a site of Ga in crystalline InGaZnO₄, with Ga and Zn ordered in rows", "Capture at the (0/-1) level of Rh on a cation's site, in several hosts"], "method": "Every value is calculated by DFT, and not measured, in our plane-wave PAW DFT code. Each is under its method's name: the screened hybrid HSE06; DD-r²SCAN, which is r²SCAN with a share of 1/ε∞ = 0.247 of unscreened exact exchange; the middle-range hybrid HISS; or plain r²SCAN, whose gap is too narrow. The cell has 168 sites, on r²SCAN's lattice, with one mean-value k-point and smooth cutoffs centred on 510 eV (HSE06 and HISS) and 540 eV (DD-r²SCAN and r²SCAN). Each charge's start came from a search of many sites, shapes and spins in r²SCAN and HSE06. HSE06 relaxed those starts. To find two states that a downhill path joins, one charge's structure is then given the other charge and relaxed. Each method relaxed both states at those spins, and followed each along the line through the minima, with closed shells kept unpolarised. Lower electronic states were searched for at both minima's structures, and not at the other points. The points take a looser SCF tolerance than the default, which moved a test's energy by under 0.2 meV. Where the carrier leaves its orbital on the defect, the difference of the two curves is extended as a straight line. Levels have Kumagai and Oba's correction (Phys. Rev. B 89, 195205), and count from that method's own band edges. The ions beyond the cell are added, as a second vibration that a point charge displaces, to the relaxation energies, Huang–Rhys factors, light, barriers and cross-sections. Cross-sections follow Alkauskas, Yan and Van de Walle (Phys. Rev. B 90, 075202), on each method's anharmonic curves. All take HSE06's electron–phonon coupling with the bands within 26 meV of the edge, uncorrected for the cell's charge, and a point charge's Sommerfeld factor at HSE06's harmonic mean mass. That analysis is by our own code. There is no spin–orbit coupling, dispersion term, vibrational entropy or narrowing of the gap by vibrations.", "lab_check": {"result": "This kind missed most of the marks that were set before it was compared with measurements. Only its levels passed. The figures are HSE06's, mostly for Si, Ge and GaN, and no gate oxide or silicon nitride was checked.", "levels": "Passed in HSE06 and DD-r²SCAN, and missed in the other two. 55 of 57 were found, and missed by 0.13 eV on average (10% of the gap), and by up to 0.67. DD-r²SCAN's missed by 0.13, HISS's by 0.18 and r²SCAN's by 0.28. Differences within a host missed by 0.14 eV, which is 90% of their mean size, though those over 0.2 eV had the right sign in 93% of pairs. The only three in oxides (Ga₂O₃ and ZnO) were all about 0.4 eV too shallow (34 to 71% of their depth). HSE06's gaps of GaN and AlN are 8% too narrow, and the other hybrids' 5 to 16% too wide. Oxides' gaps may be further off.", "relaxation_energies": "Missed. 20 were too large by 0.17 eV on average (53% of the measured mean), as an offset and not a factor, and the other hybrids' were larger still. In GaN about 0.07 eV of that comes from how the measured ones are defined. Changes within a host were good to 28%, and those over 0.1 eV had the right sign in 96% of pairs. Ten phonon energies were 37% too low, largely as they leave out the ions beyond the cell.", "light": "Missed. All 16 energies were too low, by 0.45 eV on average (17%; DD-r²SCAN's missed by 12% and HISS's by 11%) and by up to 1.3 in ZnO, though changes over 0.2 eV within a host all had the right sign. Ten widths in GaN were within 11% on average, but their order was unreliable.", "cross_sections": "Missed badly. 30 of 44 got a value. The 16 that release under three times their relaxation energy were off by a median factor of 10, and by up to 10⁵. The other 14 were off by a median factor of about 6,000, and by up to 10¹⁰ or more, nearly all too low, as were all 7 at attractive centres.", "barriers": "Missed. The cross-sections' own had a value for only 11, which missed by 0.02 eV on average, or as much as their size. Of the 16 classical barriers on the curves, 8 were under 0.1 eV, and the rest were 0.12 to 2.3 eV. So a high barrier or a small cross-section here doesn't show that the real capture is slow."}, "known_error": "A random sample, of 69 levels of 25 defects, was repeated in HSE06 in a cell about twice as large, at one k-point. In gaps over 2 eV the levels moved by 0.3% of the gap on average, the relaxation energies by 1.5% of their mean and the barriers by 5% of theirs. In narrower gaps those were 1.3%, 7% and 27%, the last mostly in a few cases. Cross-sections typically moved under twofold, but at worst by over 10⁵ (in Ge). By the later, fuller set of those repeats, about one in nine distances between the minima, and one in seven Huang–Rhys factors, moved by 10% or more. Searching 26 crossings in all coordinates changed their barriers by about 20% of their mean, and lowered 5 by over 0.1 eV. In a small cell, VASP's HSE06 repeated 172 sums of the two relaxation energies to 0.3% of their mean in the wider gaps, and to 0.5% in the narrower. In one more it ended in another electronic state, and was 55% higher. A barrier that rests on an extended curve is rough. Searching 47 defects again, with three times the random moves, found a state that was over 0.1 eV lower at 5 of their 154 stable charges (3%), all in oxides.", "definitions": "Q is the mass-weighted distance along the straight line from the higher charge's minimum (x = 0) to the lower's (x = 1). A charge's relaxation energy is its energy at the other's structure above its own minimum. Its phonon energy is from the cell's curvature along Q about that minimum, and its Huang–Rhys factor counts the phonons in its relaxation. A barrier on the curves is the least classical energy at which the two states meet, with the carrier at its band's edge. Tunnelling or a crossing off the line can make a real activation energy far lower, and a repulsive centre's field adds to it. Marcus's is (released − λ)²/4λ, for the mean relaxation energy λ, where the two are within twofold. A capture is inverted if it releases more than the final charge's relaxation energy. Light's energies are vertical ones, between the level and that band's edge. They're given where they lie in the gap and both charges keep the carrier on the defect, and don't show that it glows. A width is at half height, for a Gaussian. It takes one vibration along the line for all those in the cell, and so is narrower than they would give wherever soft and stiff ones both take part. A cross-section is for direct capture by many phonons alone, into one final structure, and is the coefficient over √(3kT/m), with the density-of-states mass. It leaves out capture through excited or hydrogen-like states, other vibrations, Auger capture and light, so a real one can be far larger. The carrier is taken to be in its band, though many oxides trap holes by themselves. A host's atom between the sites, with an empty site beside it, has sometimes just swung aside by about 1 Å, with its bonds whole. A small v is a vacancy.", "notes_with_values_in_HSE06_unless_they_name_another_method": ["Some of these results are doubtful; see the notes after them."], "band_gap_eV": {"HSE06": 3.02, "DD-r²SCAN": 4.08, "HISS": 4.04, "r²SCAN": 1.79}, "level_above_valence_band_eV": {"HSE06": 2.94, "DD-r²SCAN": 3.43, "HISS": 3.32, "r²SCAN": 2.12}, "distance_between_the_minima_u½Å": {"HSE06": 3.7, "DD-r²SCAN": 3.5, "HISS": 3.33, "r²SCAN": 4.03}, "longest_move_of_an_atom_Å": {"HSE06": 0.23, "DD-r²SCAN": 0.21, "HISS": 0.19, "r²SCAN": 0.26}, "part_of_each_relaxation_energy_from_ions_beyond_the_cell_eV": 0.26, "states": [{"charge": 0, "net_spin_μB": 2, "structure_in_HSE06": "One Rh lies on a 5-fold site of Ga, with 5 O at 2.01 to 2.05 Å.", "relaxation_energy_eV": {"HSE06": 1.02, "DD-r²SCAN": 1.05, "HISS": 1.1, "r²SCAN": 0.9}, "phonon_energy_meV": {"HSE06": 22, "DD-r²SCAN": 24, "HISS": 26, "r²SCAN": 18}, "Huang_Rhys_factor": {"HSE06": 38.0, "DD-r²SCAN": 37.0, "HISS": 36.0, "r²SCAN": 39.0}}, {"charge": -1, "net_spin_μB": 1, "structure_in_HSE06": "One Rh lies on a 5-fold site of Ga, with 5 O at 2.07 to 2.24 Å.", "relaxation_is_a_rough_one_from_an_extended_curve_in": "r²SCAN", "relaxation_energy_eV": {"HSE06": 0.98, "DD-r²SCAN": 1.05, "HISS": 1.1, "r²SCAN": 0.82}, "phonon_energy_meV": {"HSE06": 22, "DD-r²SCAN": 24, "HISS": 25, "r²SCAN": 19}, "Huang_Rhys_factor": {"HSE06": 36.0, "DD-r²SCAN": 37.0, "HISS": 37.0, "r²SCAN": 34.0}}], "electron_capture": {"reaction": "Rh_Ga(0) + e⁻ → Rh_Ga(-1)", "centre": "neutral", "energy_released_eV": {"HSE06": 0.08, "DD-r²SCAN": 0.66, "HISS": 0.72, "r²SCAN": -0.33}, "barrier_on_the_curves_eV": {"DD-r²SCAN": 0.04, "HISS": 0.03}, "Marcus's_barrier_eV": {"HSE06": 0.21, "DD-r²SCAN": 0.04, "HISS": 0.03, "r²SCAN": 0.41}, "absorbed_light_that_frees_the_carrier_eV": {"HSE06": 1.1, "DD-r²SCAN": 1.71, "HISS": 1.82, "r²SCAN": 0.57}, "doubts_on_the_cross_section": "The coupling along the line is very weak, as it is where symmetry forbids it, so other vibrations, or a band just past the edge, may carry the capture.", "direct_multiphonon_cross_section_at_300_K_cm²": {"HSE06": 3.7e-21, "DD-r²SCAN": 5.6e-18, "HISS": 5.8e-18, "r²SCAN": "under 1e-24"}, "its_range_among_the_hybrids_in_decades": 3.2, "in_HSE06": {"coupling_eV_per_u½Å": 0.0013, "coupling_taken_at": "Rh_Ga(-1)", "Sommerfeld_factor_at_300_K": 1.0, "coefficient_at_300_K_cm³_per_s": 8.6e-14, "cross_section_cm²": {"150 K": 1.6e-23, "450 K": 3e-20}, "its_activation_energy_near_300_K_eV": 0.16}}, "hole_capture": {"reaction": "Rh_Ga(-1) + h⁺ → Rh_Ga(0)", "centre": "attractive", "energy_released_eV": {"HSE06": 2.94, "DD-r²SCAN": 3.43, "HISS": 3.32, "r²SCAN": 2.12}, "barrier_rests_on_an_extended_curve_in": "HSE06, DD-r²SCAN, HISS and r²SCAN", "Marcus's_barrier_eV": {"HSE06": 0.94, "DD-r²SCAN": 1.35, "HISS": 1.12, "r²SCAN": 0.46}, "emitted_light_eV": {"HSE06": 1.92, "DD-r²SCAN": 2.38, "HISS": 2.22, "r²SCAN": 1.22}, "its_width_at_0_K_eV": {"HSE06": 0.43, "DD-r²SCAN": 0.44, "HISS": 0.46, "r²SCAN": 0.4}, "doubts_on_the_cross_section": "An attractive centre often captures much faster through its hydrogen-like states.", "direct_multiphonon_cross_section_at_300_K_cm²": {"HSE06": 7.9e-24, "DD-r²SCAN": "under 1e-24", "HISS": "under 1e-24", "r²SCAN": 1.9e-18}, "in_HSE06": {"coupling_eV_per_u½Å": 0.015, "coupling_taken_at": "Rh_Ga(0)", "Sommerfeld_factor_at_300_K": 18.0, "coefficient_at_300_K_cm³_per_s": 6.4e-17, "cross_section_cm²": {"150 K": "under 1e-24", "450 K": 4.3e-22}, "its_activation_energy_near_300_K_eV": 0.23}}, "agreement_between_methods": {"the_level_lies": {"in the gap's upper half": "HSE06, DD-r²SCAN and HISS", "outside the gap": "r²SCAN"}, "the_lower_barrier_on_the_curves_is": {"the electron's": "HSE06, DD-r²SCAN, HISS and r²SCAN"}, "the_electron's_capture_is": {"not inverted": "HSE06, DD-r²SCAN, HISS and r²SCAN"}, "the_hole's_capture_is": {"inverted": "HSE06, DD-r²SCAN, HISS and r²SCAN"}, "range_of_λ_among_the_hybrids_as_percent_of_its_mean": 10}, "atoms_in_HSE06": {"orbital_that_takes_the_carrier": "By Löwdin's projections at x = 0.5 and one k-point, which can make like atoms differ, it has 75% on Rh1 (mostly d), 7% on O4 (mostly p) and 7% on O5 (mostly p), and 1% on the half of the atoms that is furthest from the defect.", "bonds_and_near_distances_that_change_most_Å_from_0_to_-1": ["O2–Rh1 2.017 → 2.242", "Ga2–O6 2.192 → 2.312", "Ga1–O2 2.075 → 1.963", "Ga3–O7 2.190 → 2.295", "O4–Ga2 1.871 → 1.809", "Ga3–O5 1.871 → 1.809"], "columns": "atom | place at x = 0, in Å from the defect's middle | move to x = 1, in Å | moments at x = 0 and 1, in μB | Bader charges likewise", "nearest_atoms": ["Rh1 | 0.00 0.00 0.00 | -0.20 -0.11 -0.04 | 1.46 0.79 | 1.41 1.03", "O1 | -0.01 0.00 2.01 | -0.08 -0.04 0.02 | 0.01 0.00 | -1.22 -1.25", "O2 | 1.72 1.00 -0.32 | 0.00 0.00 -0.04 | 0.17 0.09 | -1.21 -1.28", "O3 | 0.04 0.02 -2.04 | -0.07 -0.04 -0.06 | -0.02 -0.01 | -1.23 -1.26", "O4 | 0.04 -2.03 -0.22 | 0.10 -0.14 -0.04 | 0.13 0.03 | -1.24 -1.28", "O5 | -1.74 1.05 -0.22 | -0.07 0.15 -0.02 | 0.13 0.03 | -1.24 -1.28", "Ga1 | 1.66 0.96 -2.39 | -0.05 -0.03 0.07 | 0.00 0.00 | 1.99 1.99", "Ga2 | 1.68 -2.89 0.06 | 0.06 -0.04 0.04 | 0.01 0.00 | 1.99 1.98", "Ga3 | -1.67 2.90 0.05 | -0.01 0.07 0.03 | 0.01 0.00 | 1.99 1.98"]}, "curves_in_HSE06": {"columns": "x | Q in u½Å | the cell's energy in eV above its own minimum, of Rh_Ga(0) | of Rh_Ga(-1). Brackets mark a point that the curve leaves out, as one charge's electrons are changing their state there or before it, and a dash one that wasn't obtained.", "points": ["-1.60 | -5.94 | 2.637 | –", "-1.23 | -4.57 | 1.437 | –", "-0.85 | -3.14 | 0.628 | –", "-0.43 | -1.58 | 0.149 | (1.072)", "0.00 | 0.00 | 0.000 | 0.719", "0.25 | 0.93 | 0.048 | 0.421", "0.50 | 1.85 | 0.191 | 0.193", "0.75 | 2.78 | 0.427 | 0.049", "1.00 | 3.70 | 0.755 | 0.000", "1.42 | 5.27 | 1.515 | 0.147", "1.85 | 6.86 | (2.529) | 0.604", "2.29 | 8.49 | (3.801) | 1.400", "2.76 | 10.22 | – | 2.597"]}, "host_crystal": {"primitive_cell_Å": ["6.6346 0.0248 0.0275", "-1.6479 2.8543 0.0000", "1.6985 0.9806 8.6074"], "supercell_matrix": [[-2, -3, 1], [0, 3, -1], [-1, -3, -1]], "nearest_image_Å": 13.2, "means_over_directions_in_r²SCAN": {"optical_permittivity": 4.05, "static_permittivity": 11.9, "mean_longitudinal_optical_phonon_meV": 70}, "masses_of_one_band_and_valley_in_HSE06": {"electron": {"density_of_states": 0.25, "harmonic_mean": 0.25}, "hole": {"density_of_states": 2.1, "harmonic_mean": 1.7}}}, "notes_on_the_results": {"notes_with_values_in_HSE06_unless_they_name_another_method": ["In r²SCAN the level lies outside the gap, so one of the two charges would give up its carrier to a band."]}, "run_times": ["HSE06 relaxation and search for lower electronic states in our DFT code, 3 runs (168 atoms): 36 to 43 s each on one H200.", "HSE06 in our DFT code: both charges' relaxations, the points of both curves, and the searches for lower electronic states (168 atoms): 325 s on one H100.", "HSE06 relaxation of the perfect supercell, and band edges in the primitive cell, in our DFT code (168 atoms): 20 s on one H200.", "HSE06 electron–phonon couplings with the band edges in our DFT code (168 atoms): 190 s on one H200.", "DD-r²SCAN in our DFT code: both charges' relaxations, the points of both curves, and the searches for lower electronic states (168 atoms): 502 s on one H100.", "DD-r²SCAN relaxation of the perfect supercell, and band edges in the primitive cell, in our DFT code (168 atoms): 27 s on one H200.", "HISS in our DFT code: both charges' relaxations, the points of both curves, and the searches for lower electronic states (168 atoms): 586 s on one H200.", "HISS relaxation of the perfect supercell, and band edges in the primitive cell, in our DFT code (168 atoms): 41 s on one H200.", "r²SCAN in our DFT code: both charges' relaxations, the points of both curves, and the searches for lower electronic states (168 atoms): 1,320 s on 32 vCPUs (AMD EPYC).", "r²SCAN relaxation of the perfect supercell, and band edges in the primitive cell, in our DFT code (168 atoms): 18 s on 32 vCPUs (AMD EPYC)."]}